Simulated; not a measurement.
{"formula": "ScWN3", "space_group": "P2_1/m", "property": "point defect", "of": {"defect": "Zr on Sc's site"}, "method": {"name": "r²SCAN supercell at one k-point, searched from several starting structures in PBEsol, relaxed in VASP, given its energies by single points in our DFT code, corrected for its size, and set against HSE06's band edges", "program": "VASP 6.6.1 for the supercells' structures, with our DFT code for their energies, our DFT code for the band edges and the permittivity, and pydefect 0.10.1 for the correction", "known_error": "Twenty donors' levels were 0.15 eV from measured ones on average, but the seven deeper than 0.1 eV were 0.4 off and the worst 1.4; formation energies were 0.5 eV off for Schottky and Frenkel pairs, nearly all in halides, and a like calculation of neutral oxygen vacancies was 0.8 eV off. All those tests but the oxygen vacancies' had VASP's energies for the supercells, and not our DFT code's. The cells weren't relaxed again in our DFT code, which would usually change the energies only slightly."}, "notes": ["Charges from +1 to −1 were calculated, in a supercell of 80 atoms whose images lie 10.6 Å apart. There, at one mean-value k-point, away from Γ, VASP relaxed ten defect structures with PBEsol, and then, with r²SCAN, the best at each charge that the defect held. A relaxation stops, often at its first step in the second functional, once it is predicted to gain under 4 meV more in the first or 8 meV in the second, and that gain is counted. One that runs out of steps may have up to 50 meV left. The size correction (after Kumagai and Oba) uses a static permittivity of 14 to 24 by axis.", "The remaining notes are on the crystal's structure and ground state.", "The gap in r²SCAN is typically 20 to 30% too narrow, by our tests."], "caution": "Some of these results are doubtful; see the notes after them.", "structure": {"cell": {"a": 5.319, "b": 3.466, "c": 7.907, "beta": 107.91}, "sites": [["Sc", "2e", 0.0291, 0.25, 0.3276], ["W", "2e", 0.4823, 0.25, 0.8165], ["N", "2e", 0.2062, 0.25, 0.606], ["N", "2e", 0.6291, 0.25, 0.1129], ["N", "2e", 0.783, 0.25, 0.759]], "relaxed_in": "r²SCAN", "starting_structure": "a calculated one from the Open Quantum Materials Database"}, "values": {"host_band_gap_eV": 2.58, "stable_charges": [1, 0], "further_charges_may_be_stable": true, "transition_levels": [{"charges": "+1/0", "above_valence_band_eV": null, "below_conduction_band_eV": null}], "formation_energy_with_fermi_level_at_valence_band_top_eV": {"+1": -1.87, "0": null}, "formation_energy_with_fermi_level_in_mid_gap_eV": -0.57, "growth_for_these_energies": {"chemical_potentials_from_elements_at_0_K_eV": {"Zr": -4.34, "Sc": -4.36}, "in_equilibrium_with": ["solid ScN from the Materials Project", "solid Sc₅ZrN₆ from Alexandria"]}}, "ground_state": {"method": "r²SCAN", "program": "our DFT code", "energy_above_hull_meV_per_atom": 4, "magnetic_order": "none"}, "notes_on_the_results": {"notes": ["Aligned by the mean electrostatic potential, HSE06's valence-band top lies 0.43 eV below r²SCAN's, and its conduction-band bottom 0.34 eV above r²SCAN's, whose gap is 1.81 eV with the supercell's settings. These values leave out spin–orbit coupling, which hardly changes the ground state's gap. Unless it is said below, a deep level stays put while those edges move, so its depth changes by that edge's shift.", "The formation energies and levels are from single points in our DFT code with r²SCAN, at the same k-point, on the structures that VASP relaxed: the perfect cell's and the defect's at charges of +1, 0 and −1. The elements' energies are our DFT code's too, as the chemical potentials are. The structures, the spins, the orbitals that decide which states count, the trapped electron's binding and the band masses are VASP's. So are r²SCAN's own gap and band edges above.", "The level (+1/0) isn't settled: at a charge of 0, the search for a trapped electron found only one that has at most a quarter of its orbital on any one atom, and whose depth this method can't give. It isn't known whether the defect can turn negative.", "At a charge of +1, it has 6 N at 2.10 to 2.27 Å, where Sc had 6 N at 2.11 to 2.29 Å.", "By these energies the crystal can't form from N₂ at 1000 K and 1 bar (−1.03 eV for N), so, of the growths that its competing phases allow, the one that needs the least of that gas is taken, whether or not it is the best. These energies put the crystal 3 meV per atom above its competing phases of other formulas, which is within the functional's error, so it is taken as level with them, which narrows the chemical potentials' range or fixes them.", "Where Zr has a partly filled d or f shell, its levels are less sure, since r²SCAN misplaces such a shell. At a charge of −1 the extra electrons spread widely from each of the search's usual starting structures that settled in PBEsol, whose conduction band lies too low. So four distorted starting structures were relaxed again at a k-point where that band lies 0.22 eV higher. None gave a settled structure with those electrons localised in the gap. A DX centre isn't ruled out.", "These further numbers aren't settled. A state at a charge of 0 isn't counted, since a carrier might trap itself more deeply. If it is counted, then by r²SCAN's own states, at +1, 0 and −1, (+1/0) lies 0.23 eV below the conduction-band bottom. At a charge of 0 the search for a trapped electron found one that is bound by 0.19 eV, but only 21% of it lies on its leading atom. The distortion that traps the electron costs 0.27 eV, so that its light would peak at 2.12 eV.", "These numbers aren't settled, and are only for information. With the Fermi level at the valence-band top, the formation energy came out at 0.69 eV or less at a charge of 0. A bound isn't a run's energy, but that of the next charge with a weakly bound carrier added.", "With the Fermi level at the valence-band top, the formation energy is 3.70 eV at a charge of −1. By these runs that charge is never stable, and in a larger cell the defect may not keep it.", "With the Fermi level less than 1.87 eV above the valence-band top its energy is below zero, so it would form until it had pushed the Fermi level back.", "Only the nearest neighbours are listed, so longer bonds may be left out. HSE06 often makes so wide a gap too narrow, by a few tenths of an eV or, in the widest, by over 2 eV, so levels may lie further from one edge or both than is given, and one just inside the true gap may be missed. The edges' error also passes into the formation energies of charged states, and of those with a shallow or localised carrier."]}, "run_times": {"this_property": ["Our DFT code, r²SCAN single point (10 atoms, 72 k-points): 7 s on 4 vCPUs (AMD EPYC).", "Our DFT code, HSE06 single point with band energies (10 atoms, 72 k-points, bands at 4 k-points): 72 s on 16 vCPUs (AMD EPYC).", "Our DFT code, r²SCAN single point with band energies (10 atoms, 150 k-points, bands at 4 k-points): 8 s on 4 vCPUs (AMD EPYC).", "Our DFT code, r²SCAN DFPT Γ-point phonons, permittivity and Born charges with their ground state (10 atoms, 120 k-points, further k-points of its own for the field's response): 31 s on 16 vCPUs (AMD EPYC).", "pydefect, finite-size charge corrections, 18 runs: 2 to 4 s each on 4 vCPUs, summing to 44 s.", "Our DFT code, r²SCAN single point, 4 runs (80 atoms, 1 k-point): from 32 s (charged cell) to 40 s (spin-polarised) on 4 vCPUs (Intel Xeon), summing to 2.3 min.", "Its runs, timed or not, include those on the perfect crystal, and any on an element, but not those behind its hull of competing phases."]}}